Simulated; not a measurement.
{"formula": "Mg2Sc3VS8", "space_group": "R-3m", "property": "altermagnetism and spin splitting", "method": {"name": "r²SCAN", "program": "dft", "known_error": "Its classing of a given order agreed with a second analysis for all 137 antiferromagnets in our tests, so it is as sure as the calculated order and structure."}, "notes": ["These values belong to the calculated collinear order, which may well not be the real one, and another order would have others.", "The remaining notes are on the crystal's structure and ground state.", "r²SCAN can choose the wrong magnetic order, or give one to a crystal that really has none."], "caution": "The crystal's structure or ground state is in some doubt; see the notes after the results.", "values": {"is_altermagnet": false, "largest_spin_moment_within_a_sphere_μB": 1.75}, "structure": {"cell": {"a": 7.487, "c": 18.202}, "sites": [["Mg", "6c", 0, 0, 0.3749], ["Sc", "9d", 0.5, 0, 0.5], ["V", "3a", 0, 0, 0], ["S", "6c", 0, 0, 0.2422], ["S", "18h", 0.1532, 0.8468, 0.0825]], "relaxed_in": "r²SCAN", "starting_structure": "a calculated one from the Materials Project"}, "ground_state": {"method": "r²SCAN", "program": "dft", "energy_above_hull_meV_per_atom": 25, "magnetic_order": "antiferromagnetic"}, "notes_on_the_results": {"notes": ["In the calculated order, spins are opposed in 2/3 of the V–V pairs at 7.45 Å and in 2/3 at 7.49 Å. The real crystal's pattern can be another.", "It isn't an altermagnet, since a translation takes one spin's atoms to the other's, which makes the two spins' bands the same at every k-point. None of the orders that were searched is one.", "The remaining notes are on the crystal's structure and ground state.", "In its magnetic order, a distortion strains the crystal by up to 0.4% and shifts atoms by up to 0.01 Å, which is averaged out in the structure that is given.", "Without a U, the gap in r²SCAN of a compound with moments on an open d shell can be several times too narrow."]}}